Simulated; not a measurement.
{"formula": "YTi2Ga2", "space_group": "I4/mmm", "property": "orbital make-up of the electronic states", "method": {"name": "r²SCAN, with Löwdin's projections of the states", "program": "our DFT code", "known_error": "In our tests on 61 crystals, our DFT code and VASP agreed within 0.05 eV on a centre and 1 point on a share nine times in ten, but another choice of orbitals often changes a share by 10 to 60% of itself, and typically moves a centre by 0.1 eV, or by 0.3 for an early metal's d and 0.7 for a metal's p."}, "notes": ["Our DFT code projects the states on free atoms' orbitals, made orthogonal by Löwdin's method, and our own script averages over energy, so counts and shares are approximate.", "A shell's centre is the mean energy of the middle 80% of its filled states, over all its element's atoms, and its marks are the means around their 10% and 90% points. Its count includes its share of the bonds, so a formally empty shell has one too.", "Energies are from the Fermi level, and states are counted down to −17 eV. A shell may have gaps between its marks, so its centre is a mean and needn't be a level. Weight in a distant band can pull a mark far out, and the centre too.", "Densities of states are of both spins, and are converged to about 5%, except beside narrow peaks and in dips. Those at the Fermi level are averaged over about 0.1 eV, so beside a steep edge they take in its tail.", "The rest of the states lies in shells that aren't named, such as most elements' outer s, or in no orbital, as between the atoms. Most metals' empty p shells aren't projected on, so their neighbours' counts and shares take in part of that weight.", "The d shell of Y is wide enough to take in part of the neighbours' states, so its weight in the filled states and at the Fermi level can be too high.", "The remaining notes are on the crystal's structure and ground state.", "r²SCAN can give a metal moments that are too large, or that the real one lacks, and can choose the wrong order."], "caution": "The crystal's structure or ground state is in some doubt; see the notes after the results.", "values": {"filled_shells": {"Y 4d": {"electrons_per_atom": 2.0, "centre_eV": -1.72, "lower_mark_eV": -6.2, "upper_mark_eV": -0.3}, "Ti 3d": {"electrons_per_atom": 2.8, "centre_eV": -1.19, "lower_mark_eV": -3.3, "upper_mark_eV": -0.3}, "Ga 4s": {"electrons_per_atom": 1.1, "centre_eV": -6.58, "lower_mark_eV": -8.1, "upper_mark_eV": -3.8}, "Ga 4p": {"electrons_per_atom": 2.6, "centre_eV": -2.0, "lower_mark_eV": -5.0, "upper_mark_eV": -0.6}}, "states_at_the_fermi_level_per_eV_per_atom": 0.76, "mean_states_per_eV_per_atom_in_ranges_from_the_fermi_level": {"−1.5 to 0 eV": 1.02, "−0.3 to 0 eV": 0.71, "0 to 0.3 eV": 0.67, "0 to 1.5 eV": 0.67}, "shares_at_the_fermi_level_percent": {"Ti 3d": 59, "Y 4d": 18, "Ga 4p": 15, "Ga 4s": 1, "the rest": 7}, "states_at_the_fermi_level_per_eV_per_atom_of_its_element": {"Y 4d": 0.7, "Ti 3d": 1.12, "Ga 4s": 0.016, "Ga 4p": 0.29}}, "structure": {"cell": {"a": 4.035, "c": 12.081}, "sites": [["Y", "2a", 0, 0, 0], ["Ti", "4d", 0, 0.5, 0.25], ["Ga", "4e", 0, 0, 0.3976]], "relaxed_in": "r²SCAN", "starting_structure": "a calculated one from the Alexandria database"}, "ground_state": {"method": "r²SCAN", "program": "our DFT code", "energy_above_hull_meV_per_atom": 63, "magnetic_order": "antiferromagnetic", "kind_of_order_is_decided_in_this_method": false}, "notes_on_the_results": {"notes": ["Within 1.5 eV of the Fermi level the density of states, per eV and atom and averaged over about 0.1 eV, is highest (1.49) at −0.75 eV. It stays above half of that from −1.73 to −0.43 eV, which reaches beyond those 1.5 eV. Within 1.5 eV of the Fermi level it is lowest (0.53) at +0.55 eV.", "The remaining notes are on the crystal's structure and ground state.", "The magnetic order is undecided, since the lowest states are too close to rank with confidence."]}, "run_times": {"this_property": ["Our DFT code, r²SCAN single point with density of states (10 atoms, 243 k-points, 1,536-point k-mesh for the density of states, spin-polarised): 24 s on 16 vCPUs (AMD EPYC)."]}}